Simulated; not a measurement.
{"formula": "TaMn2Ni9", "space_group": "P4/mmm", "property": "relaxed structure and formation energy", "method": {"name": "r²SCAN", "program": "dft", "known_error": "On magnetic metals in our tests, it missed measured formation enthalpies by 0.08 eV per atom and volumes by 2% on average. Its competing phases and elements may have used any of our builds. Put on one zero, their energies agreed within 0.13 meV per atom in nine of ten, but about one magnetic run in fifty ended in another state."}, "notes": ["A learned potential took the relaxation's first steps, and DFT finished it. No distortion of lower symmetry was looked for, except any that an order of spins or orbitals brings, so the crystal may be unstable against one.", "The values with spin–orbit coupling rest on a further run, with no atom moved and the spins started along c. All the others leave it out.", "The hull is built from a list of measured and predicted phases of these elements, in the same method. Most of those were relaxed by a learned potential and then loosely by DFT, which in a few left the potential's cell as it was.", "In our tests the cohesive energies of 22 transition metals missed by 0.4 eV per atom on average, and a compound carries its elements' errors in proportion.", "The states at the Fermi level are averaged over about 0.1 eV.", "A label such as Ni1 counts that element's sites, in the structure's order.", "The formation energy is relative to bcc Ta, antiferromagnetic δ-Mn (lower in r²SCAN than its usual form) and ferromagnetic fcc Ni.", "Our list of phases has no other structure of this formula, so none was compared.", "r²SCAN can give a metal moments that are too large, or that the real one lacks, and can choose the wrong order."], "caution": "Some of these results are doubtful; see the notes after them.", "structure": {"cell": {"a": 3.587, "c": 10.727}, "sites": [["Ta", "1a", 0, 0, 0], ["Mn", "2g", 0, 0, 0.3386], ["Ni", "1c", 0.5, 0.5, 0], ["Ni", "2e", 0, 0.5, 0.5], ["Ni", "2h", 0.5, 0.5, 0.3337], ["Ni", "4i", 0, 0.5, 0.1696]], "relaxed_in": "r²SCAN", "before_relaxation": {"source": "a calculated one from the Alexandria database", "space_group": "P4/mmm", "cell": {"a": 3.614, "c": 10.782}, "sites": [["Ta", "1a", 0, 0, 0], ["Mn", "2g", 0, 0, 0.3393], ["Ni", "1c", 0.5, 0.5, 0], ["Ni", "2e", 0, 0.5, 0.5], ["Ni", "2h", 0.5, 0.5, 0.334], ["Ni", "4i", 0, 0.5, 0.1698]]}}, "values": {"formation_energy_eV_per_atom": -0.238, "energy_above_hull_meV_per_atom": 11, "cohesive_energy_eV_per_atom": 4.93, "band_gap_eV": 0.0, "states_at_fermi_level_per_eV_per_atom": 0.5, "unenhanced_sommerfeld_coefficient_mJ_per_K2_per_mol_of_atoms": 1.18, "density_g_per_cm3": 9.85, "volume_Å3_per_atom": 11.5, "magnetic_order": "ferromagnetic", "kind_of_order_is_decided_in_this_method": false, "net_moment_μB_per_formula_unit": 11.21, "formation_energy_with_spin_orbit_eV_per_atom": -0.24, "band_gap_with_spin_orbit_eV": 0.0, "states_at_fermi_level_with_spin_orbit_per_eV_per_atom": 0.49, "dimensions_of_bonding": 3, "is_polar": false, "nearest_neighbours_Å": {"Mn–Ni": 2.49, "Ni–Ni": 2.51, "Ta–Ni": 2.54}, "neighbours": {"Ta": "12 Ni (4 at 2.54 and 8 at 2.55 Å) [cuboctahedron]", "Mn": "12 Ni (4 at 2.49, 4 at 2.54 and 4 at 2.55 Å) [cuboctahedron]", "Ni1": "4 Ta at 2.54 Å and 8 Ni at 2.55 Å [cuboctahedron]", "Ni2": "4 Mn at 2.49 Å and 8 Ni (4 at 2.53 and 4 at 2.54 Å) [cuboctahedron]", "Ni3": "8 Ni (4 at 2.51 and 4 at 2.53 Å) and 4 Mn at 2.54 Å [cuboctahedron]", "Ni4": "8 Ni (2 at 2.51, 4 at 2.54 and 2 at 2.55 Å), 2 Mn at 2.55 Å and 2 Ta at 2.55 Å [cuboctahedron]"}, "shortest_distances_of_other_pairs_Å": {"Mn–Mn": 3.46, "Ta–Ta": 3.59, "Ta–Mn": 3.63}, "lowest_mixture_of_other_formulas": [{"formula": "MnNi3", "space_group": "Pm-3m", "share_of_atoms": 0.667, "formation_energy_eV_per_atom": -0.203, "structure_is_from": "the Materials Project"}, {"formula": "TaNi3", "space_group": "I4/mmm", "share_of_atoms": 0.333, "formation_energy_eV_per_atom": -0.341, "structure_is_from": "the Materials Project"}], "energy_above_that_mixture_meV_per_atom": 11}, "notes_on_the_results": {"notes": ["The relaxed crystal is itself among the listed phases, one from Alexandria.", "The magnetic order is undecided, since the lowest states are too close to rank with confidence."]}, "run_times": {"relaxation_and_ground_state": ["The learned potential PET-OMat, first guess at the structure, which DFT may not use (12 atoms): 14 s on 4 vCPUs (AMD EPYC).", "r²SCAN single point, 6 runs (12 atoms, spin-polarised): from 13 s (100 k-points) to 46 s (324 k-points, light settings) on 4 vCPUs (AMD EPYC), summing to 2.4 min.", "r²SCAN single point, 14 runs (spin-polarised): from 13 s (12 atoms, 600 k-points) to 60 s (48 atoms, 96 k-points, light settings) on 16 vCPUs (AMD EPYC), summing to 7.1 min.", "r²SCAN relaxation (12 atoms, 288 k-points, spin-polarised, 5 steps): 18 s on 16 vCPUs (AMD EPYC).", "r²SCAN single point with band energies (12 atoms, 784 k-points, bands at 170 k-points, spin-polarised): 26 s on 16 vCPUs (AMD EPYC).", "r²SCAN single point with density of states (12 atoms, 128 k-points, 1,024-point k-mesh for the density of states, spin-polarised): 13 s on 16 vCPUs (AMD EPYC).", "r²SCAN+SOC single point with density of states (12 atoms, 128 k-points, 1,024-point k-mesh for the density of states): 41 s on 16 vCPUs (AMD EPYC).", "Together these used 2.5 vCPU-hours."]}}